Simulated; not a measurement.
{"formula": "Mg4PtAg", "space_group": "C2/m", "property": "Bader charges", "method": {"name": "r²SCAN, with Bader's analysis of the density", "program": "our DFT code", "known_error": "In our tests on over 100 crystals, our DFT code's and VASP's mean charges of an element differed by 0.01 e in the median, and by about 0.3 e at most, in perchlorates, where our DFT code's match a calculation with all the electrons."}, "notes": ["A Bader charge is not an oxidation state: in a salt it's usually smaller, and in an alloy it also counts how the atoms share the space.", "Our own script averages the atoms' charges, and gives any maximum of the density on a bond between two like atoms of a non-metal or metalloid to those atoms.", "Electrons between the atoms, as in an electride, count as an atom's unless the density has a maximum there.", "The values leave out spin–orbit coupling."], "structure": {"cell": {"a": 10.295, "b": 3.342, "c": 6.747, "beta": 109.2}, "sites": [["Mg", "4i", 0.3469, 0, 0.6876], ["Mg", "4i", 0.352, 0, 0.1621], ["Pt", "2a", 0, 0, 0], ["Ag", "2c", 0, 0, 0.5]], "relaxed_in": "r²SCAN", "starting_structure": "a calculated one from the Alexandria database"}, "values": {"mean_charges_e": {"Mg": 1.46, "Pt": -3.5, "Ag": -2.33}, "mean_basin_volumes_Å3": {"Mg": 7.2, "Pt": 42.8, "Ag": 37.9}}, "ground_state": {"method": "r²SCAN", "program": "our DFT code", "energy_above_hull_meV_per_atom": 72, "magnetic_order": "none"}, "run_times": {"this_property": ["Our DFT code, r²SCAN single point with Bader charges (6 atoms, 972 k-points): 9 s on 16 vCPUs (AMD EPYC)."]}}